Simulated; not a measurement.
{"formula": "MgV2O2F6", "space_group": "C2", "property": "relaxed structure and formation energy", "method": {"name": "r²SCAN+U (U = 1 eV on V)", "program": "dft", "known_error": "On oxides and halides with a U in our tests, it missed measured formation enthalpies by 0.03 eV per atom and volumes by 1% on average. Its competing phases and elements may have used any of our builds. Put on one zero, their energies agreed within 0.13 meV per atom in nine of ten, but about one magnetic run in fifty ended in another state."}, "notes": ["A learned potential took the relaxation's first steps, and DFT finished it. No distortion of lower symmetry was looked for, except any that an order of spins or orbitals brings, so the crystal may be unstable against one.", "The hull is built from a list of measured and predicted phases of these elements, in the same method. Most of those were relaxed by a learned potential and then loosely by DFT, which in a few left the potential's cell as it was.", "The energies of the metals with a U, and of O₂, F₂ and Cl₂, each have a shift that is fitted to measured formation enthalpies.", "In our tests on fluorides of Cr and Co, the method favoured the metal's higher valence by about 0.2 eV per metal atom, which bears on the energy above the hull.", "A label such as F1 counts that element's sites, in the structure's order.", "The formation energy is relative to hcp Mg, V's fitted energy, O₂'s fitted energy and F₂'s fitted energy.", "In our tests on five chlorides and bromides, the gap in r²SCAN with a U was up to 1.5 eV too narrow. We have tested no fluoride, whose gap may be several eV too narrow.", "r²SCAN+U can choose the wrong magnetic order, or give one to a crystal that really has none.", "A U can give moments to a compound with one d electron that really has none, as it does the metal SrVO₃, and VO₂, whose ions really pair."], "caution": "Some of these results are doubtful; see the notes after them.", "values": {"formation_energy_eV_per_atom": -3.054, "energy_above_hull_meV_per_atom": 90, "band_gap_eV": 1.6, "gap_is_direct": false, "least_direct_gap_eV": 1.61, "density_g_per_cm3": 3.24, "volume_Å3_per_atom": 12.67, "magnetic_order": "ferromagnetic", "kind_of_order_is_decided_in_this_method": false, "net_moment_μB_per_formula_unit": 2.0, "dimensions_of_bonding": 3, "is_polar": true, "nearest_neighbours_Å": {"V–O": 1.64, "Mg–F": 1.89, "V–F": 1.92}, "neighbours": {"Mg": "4 F (2 at 1.89 and 2 at 1.90 Å) [MgF₄, with angles of 91, 102, 105 and 129°]", "V": "2 O at 1.64 and 1.98 Å and 4 F at 1.92 to 2.04 Å [VO₂F₄ octahedron, uneven bonds, angles 82 to 102°]", "O": "2 V at 1.64 and 1.98 Å (142° apart)", "F1": "1 Mg at 1.89 Å and 1 V at 1.93 Å", "F2": "1 Mg at 1.90 Å and 1 V at 1.92 Å", "F3": "2 V at 1.94 and 2.04 Å (139° apart)"}, "shortest_distances_of_other_pairs_Å": {"Mg–V": 3.4, "V–V": 3.42}, "lowest_mixture_of_other_formulas": [{"formula": "VOF2", "space_group": "Cc", "share_of_atoms": 0.727, "formation_energy_eV_per_atom": -2.88, "structure_is_from": "our own calculations"}, {"formula": "MgF2", "space_group": "P4_2/mnm", "share_of_atoms": 0.273, "formation_energy_eV_per_atom": -3.849, "structure_is_from": "the Materials Project"}], "energy_above_that_mixture_meV_per_atom": 90}, "structure": {"cell": {"a": 13.388, "b": 4.59, "c": 4.718, "beta": 106.05}, "sites": [["Mg", "2a", 0, 0, 0], ["V", "4c", 0.196, 0.4892, 0.2331], ["O", "4c", 0.2049, 0.2578, 0.5045], ["F", "4c", 0.0852, 0.7399, 0.273], ["F", "4c", 0.0919, 0.2909, 0.9334], ["F", "4c", 0.2015, 0.7887, 0.9177]], "relaxed_in": "r²SCAN+U (U = 1 eV on V)", "before_relaxation": {"source": "a calculated one from the Materials Project", "space_group": "C2", "cell": {"a": 13.885, "b": 4.67, "c": 4.797, "beta": 108.28}, "sites": [["Mg", "2a", 0, 0, 0], ["V", "4c", 0.1961, 0.4803, 0.2259], ["O", "4c", 0.2046, 0.2445, 0.5], ["F", "4c", 0.0874, 0.7305, 0.2595], ["F", "4c", 0.0899, 0.2772, 0.9213], ["F", "4c", 0.2031, 0.7708, 0.9136]]}}, "notes_on_the_results": {"notes": ["Through its 4 F, Mg shares corners with 4 V. Through its 2 O and 4 F, V shares corners with 2 Mg and 4 V (V–O/F–V 139 to 142°).", "Another structure of this formula, one from the Materials Project in space group P1, lies 28 meV per atom below the crystal. That structure has a formation energy of −3.082 eV per atom and 13.7 Å³ per atom, and is listed with 11 atoms in its primitive cell. On its own mesh of k-points, that structure's gap is 1.2 eV in r²SCAN+U (a full calculation may find another magnetic order, and a gap that differs by about 1 eV).", "The magnetic order is undecided, since the lowest states are too close to rank with confidence.", "Occupations of the d shells' natural orbitals, out of 1 for each spin, with U = 1 eV on V: V, majority 0.96, 0.37, 0.29, 0.28, 0.21 and minority 0.29, 0.21, 0.20, 0.18, 0.08.", "The electrons with a U may settle in several states, and this is the lowest that a search found in this cell.", "The band gap is indirect, from the zone-boundary point k = (1, 0, 0) to Γ. Both edges of the gap belong to the majority spin. The least direct gap within one spin lies at the zone-boundary point k = (1, 0, 0). Here k is in the reciprocal axes of the conventional cell."]}, "run_times": {"relaxation_and_ground_state": ["The learned potential PET-OMat, first guess at the structure, which DFT may not use (11 atoms): 11 s on 4 vCPUs (AMD EPYC).", "r²SCAN+U single point, 15 runs: from 8 s (11 atoms, 64 k-points, light settings) to 21 s (22 atoms, 36 k-points, spin-polarised, light settings) on 4 vCPUs (AMD EPYC), summing to 4.0 min.", "r²SCAN+U single point, 6 runs (spin-polarised): from 11 s (22 atoms, 32 k-points, light settings) to 32 s (22 atoms, 144 k-points) on 16 vCPUs (AMD EPYC), summing to 1.9 min.", "r²SCAN+U search for the lowest filling of the orbitals, 2 runs (11 atoms, 20 k-points, spin-polarised, light settings): 9 to 14 s each on 4 vCPUs (AMD EPYC).", "r²SCAN+U relaxation, 2 runs (spin-polarised): 15 s (11 atoms, 64 k-points, 8 steps) and 22 s (22 atoms, 36 k-points, 6 steps) on 16 vCPUs (AMD EPYC).", "r²SCAN+U single point with band energies, 3 runs (11 atoms, 288 k-points, spin-polarised): from 15 s (bands at 10 k-points) to 20 s (bands at 149 k-points) on 16 vCPUs (AMD EPYC), summing to 52 s.", "Together these used 73 vCPU-minutes."]}}